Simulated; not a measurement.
{"formula": "ZnSiSb2", "space_group": "I-42d", "property": "point defect", "of": {"defect": "Sb on Si's site"}, "method": {"name": "HSE06 supercell at one k-point, with the atoms held where r²SCAN+rVV10 left them after a search in PBEsol, and corrected for its size", "program": "VASP 6.6.1, with our DFT code for the band gap and the permittivities, and pydefect 0.10.1 for the correction"}, "notes": ["Charges from +1 to −1 were calculated, in a supercell of 48 atoms whose images lie 11.2 Å apart. There, at one mean-value k-point, away from Γ, VASP relaxed twelve defect structures with PBEsol, and then, with r²SCAN+rVV10, the best at each charge that the defect held. A relaxation stops, often at its first step in the second functional, once it is predicted to gain under 4 meV more in the first or 8 meV in the second, and that gain is counted. One that runs out of steps may have up to 50 meV left. The size correction (after Kumagai and Oba) uses a static permittivity of 14.8 to 15.1 by axis.", "Only the nearest neighbours are listed, so longer bonds may be left out.", "The remaining notes are on the crystal's structure and ground state.", "Without spin–orbit coupling, a narrow gap in r²SCAN+rVV10 of a compound of Sb, Te, Hg or Tl can be too wide as well as too narrow.", "With spin–orbit coupling a gap in r²SCAN+rVV10 is usually too narrow, so it needn't be nearer the real one than the gap without."], "caution": "Some of these results are doubtful; see the notes after them.", "structure": {"cell": {"a": 6.038, "c": 11.898}, "sites": [["Zn", "4a", 0, 0, 0], ["Si", "4b", 0, 0, 0.5], ["Sb", "8d", 0.2541, 0.25, 0.125]], "relaxed_in": "r²SCAN+rVV10", "starting_structure": "a calculated one from the Alexandria database"}, "values": {"host_band_gap_eV": 1.18, "stable_charges": [1, 0, -1], "transition_levels": [{"charges": "+1/0", "above_valence_band_eV": 0.92, "below_conduction_band_eV": 0.26}, {"charges": "0/-1", "above_valence_band_eV": 1.14, "below_conduction_band_eV": 0.03}]}, "ground_state": {"method": "r²SCAN+rVV10", "program": "our DFT code", "energy_above_hull_meV_per_atom": 40, "magnetic_order": "none"}, "notes_on_the_results": {"notes": ["VASP then ran HSE06 on three of the defect's structures and on the perfect cell, with the atoms held. Those are the states that were stable in r²SCAN or might become so, and the hybrid hasn't tested any other charge. The valence-band top is the perfect cell's highest level, moved by r²SCAN's step from its k-point to the true top, and the gap of 1.2 eV is HSE06's by our DFT code. These values leave out spin–orbit coupling, which narrows the ground state's gap by 0.19 eV.", "As the Fermi level rises through the gap, the defect's charge goes from +1 to 0, then −1. (+1/0) lies 0.92 eV above the valence-band top and 0.26 eV below the conduction-band bottom. (0/−1) lies 1.14 eV above the valence-band top and 0.03 eV below the conduction-band bottom.", "Counting from the valence-band top, the study from r²SCAN+rVV10's energies, in the same gap, has (+1/0) at 0.76 eV; (0/−1) at 0.98 eV. Not all of that study's levels are settled.", "At a charge of +1, it has 4 Sb at 2.82 Å, where Si had 4 Sb at 2.59 Å. At a charge of 0, with one unpaired electron and 70% of the atoms' spin on four Sb, it has 4 Sb at 2.85 to 2.89 Å, where Si had 4 Sb at 2.59 Å. At a charge of −1, it has 4 Sb at 2.85 to 3.03 Å, where Si had 4 Sb at 2.59 Å, and lies 0.5 Å off the site, and one Sb atom has moved 0.9 Å away from the defect's site.", "The charge 0 is stable by only 0.11 eV, which is within this method's error, so it may not be stable at all. The level (0/−1) lies so near the conduction-band bottom that the charge −1 may not be stable."], "on_the_method": {"known_error": "This sort of defect wasn't checked systematically, but donors' levels deeper than 0.1 eV were 0.3 eV from measured ones on average, and anion vacancies' 0.5 eV."}}, "run_times": {"this_property": ["Our DFT code, r²SCAN single point, 2 runs (8 atoms): 7 s (75 k-points) and 12 s (200 k-points) on 4 vCPUs (AMD EPYC).", "Our DFT code, r²SCAN single point with band energies, 2 runs (8 atoms, 5×5×5 k-mesh): 12 s (bands at 24 k-points) and 17 s (bands at 70 k-points) on 4 vCPUs (AMD EPYC).", "Our DFT code, HSE06 single point with band energies (8 atoms, 75 k-points, bands at 5 k-points): 73 s on 16 vCPUs (Intel Xeon).", "Our DFT code, r²SCAN single point with band energies (8 atoms, 5×5×5 k-mesh, bands at 4 k-points): 13 s on 4 vCPUs (Intel Xeon).", "Our DFT code, r²SCAN DFPT Γ-point phonons, permittivity and Born charges with their ground state (8 atoms, 5×5×5 k-mesh, 9×9×9 k-mesh for the density and further k-points of its own for the field's response): 2.8 min on 16 vCPUs (Intel Xeon).", "pydefect, finite-size charge corrections, 16 runs: 1 to 3 s each on 4 vCPUs (AMD EPYC), summing to 40 s.", "Its runs, timed or not, include those on the perfect crystal, and the semilocal search for the defect's structures."]}}